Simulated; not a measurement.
{"formula": "Cu", "space_group": "Fm-3m", "property": "a first look at the mean thermal expansion and, from orthorhombic up, each axis's", "method": {"name": "quasi-harmonic phonons in a learned potential, starting from the crystal as relaxed in r²SCAN", "program": "the learned potential PET-OMat", "settings": {"potential": "PET-OMat"}, "run_in": "PET-OMat", "by_quantity": ["bulk modulus: PET-OMat, Reuss's bound at 300 K, on a structure that the potential relaxed and DFT didn't", "Grüneisen parameter, linear thermal expansion: PET-OMat, quasi-harmonic to first order, on a structure that the potential relaxed and DFT didn't, at 300 K", "heat capacity: PET-OMat, quasi-harmonic to first order, at constant pressure, on a structure that the potential relaxed and DFT didn't, at 300 K", "mean linear thermal expansion: PET-OMat, quasi-harmonic to first order, on a structure that the potential relaxed and DFT didn't"], "in_general": "The potential, not DFT, relaxes the crystal, whose phonons are calculated with it pulled and pushed. Grüneisen's relation gives the expansion, at the volume of 0 K. A potential's phonons can change erratically with strain. Which axis expands most is often wrong. The potential gives the forces and stresses. Our own scripts relax the crystal and take its compliance and force constants by finite differences, phonopy interpolates those, and the scripts sum over the modes.", "caveats": ["This first-order formula was chosen here over the full quasi-harmonic one because it matched measured expansions better, and this crystal may have been among those compared."]}, "notes": ["Thermal expansion, quasi-harmonic to first order, in the learned potential PET-OMat, which learned PBE. The potential itself relaxed the crystal, to 11.80 Å³ per atom, and every value here is for that structure, which DFT didn't relax. The phonons are on a dense mesh, with the crystal pulled and pushed a little. It leaves out electrons, spins, defects, melting and other changes of phase, and any anharmonicity beyond the modes' shift with strain."], "values": {"mean_linear_thermal_expansion_at_300_K_by_a_learned_potential_in_10⁻⁶/K": 17.0, "mean_linear_thermal_expansion_from_300_to_1000_K_by_a_learned_potential_in_10⁻⁶/K": 17.7, "mean_Grüneisen_parameter_at_300_K_by_a_learned_potential": 2.13, "thermal_pressure_coefficient_at_300_K_by_a_learned_potential_in_MPa/K": 7.04, "Reuss_bulk_modulus_at_300_K_by_a_learned_potential_in_GPa": "131.5 (and 142.5 at 0 K without vibrations)", "heat_capacity_at_constant_pressure_at_300_K_by_a_learned_potential_in_J/(K·mol_of_atoms)": 24.4, "thermal_expansion_along_a_at_300_K_by_a_learned_potential_in_10⁻⁶/K": 17.0, "thermal_expansion_along_b_at_300_K_by_a_learned_potential_in_10⁻⁶/K": 17.0, "thermal_expansion_along_c_at_300_K_by_a_learned_potential_in_10⁻⁶/K": 17.0}, "structure": {"cell": {"a": 3.577}, "sites": [["Cu", "4a", 0, 0, 0]], "relaxed_in": "r²SCAN", "starting_structure": "a measured one from the Crystallography Open Database"}, "notes_on_the_results": {"notes": ["At 300 K the mean linear coefficient is 17.0 × 10⁻⁶/K. The mean coefficient is 11.3 at 100 K, 15.8 at 200 K, 17.4 at 400 K, 17.6 at 500 K, 17.8 at 700 K and 17.9 at 1000 K, and averages 17.7 from 300 to 1000 K. The modes and the stiffness are kept as at 0 K, so a real crystal's coefficient usually rises further when hot.", "At 300 K the coefficient is the mean Grüneisen parameter, 2.13, times the heat capacity, 3.31 J/(K cm³), over three times the bulk modulus, 138.4 GPa by Reuss's bound, all at the volume that zero-point motion gives at 0 K. The first two multiply to the thermal pressure coefficient, by which the pressure rises at fixed volume: 7.04 MPa/K.", "The lowest third of the modes, at 110 cm⁻¹ on average, have a Grüneisen parameter of 1.90, and add 5.2 × 10⁻⁶/K to the mean coefficient. For the middle third (161 cm⁻¹) those are 2.14 and 5.7, and for the highest (218 cm⁻¹) 2.36 and 6.0.", "Zero-point motion changes the static crystal's volume by +0.64%, and warming to 300 K by a further +1.07%. That takes the bulk modulus from the static crystal's 142.5 GPa to 131.5. The heat capacity at 300 K is 23.6 J/(K·mol of atoms) at constant volume, and 24.4 at constant pressure."]}, "run_times": {"this_calculation": ["The learned potential PET-OMat, relaxation (1 atom): 12 s on 4 vCPUs (AMD EPYC).", "The learned potential PET-OMat, relaxation, and quasi-harmonic phonons in supercells (1-atom unit cell): 26 s on 4 vCPUs (AMD EPYC).", "Together these used 2.5 vCPU-minutes."]}}